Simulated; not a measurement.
{"formula": "Rb3Bi5Cu2S10", "space_group": "Pnnm", "property": "band gap under pressure", "method": {"name": "r²SCAN+rVV10, from cells of slightly less and more volume with the shape and atoms relaxed, at 0 K", "program": "dft", "known_error": "In our tests of r²SCAN on nine mostly stiff crystals without moments, the gap's dE/d ln V was on average 1.0 eV from the measured one and its dE/dP 7 meV per GPa, though a soft crystal's error per GPa can be many times that."}, "notes": ["The remaining notes are on the crystal's structure and ground state.", "The ground state's band edges weren't searched for again with spin–orbit coupling, so its gap with that may be too wide. The ground state's two gaps alone don't show whether spin–orbit coupling has inverted the bands.", "r²SCAN+rVV10 puts Cu's and Ag's filled d levels too high, so such a compound's gap is typically 0.6 to 1.1 eV too narrow, and can close.", "With spin–orbit coupling a gap in r²SCAN+rVV10 is usually too narrow, unless the bands are inverted, so it needn't be nearer the real one than the gap without."], "caution": "Some of these results are doubtful; see the notes after them.", "values": {"gap_slope_with_pressure_meV_per_GPa": 43.6, "gap_slope_with_log_volume_eV": -1.63, "least_direct_gap_slope_with_log_volume_eV": -1.62, "hydrostatic_bulk_modulus_GPa": 37.5}, "structure": {"cell": {"a": 14.574, "b": 17.741, "c": 4.037}, "sites": [["Rb", "2a", 0, 0, 0], ["Rb", "4g", 0.4753, 0.2495, 0], ["Bi", "2c", 0, 0.5, 0], ["Bi", "4g", 0.2637, 0.6061, 0], ["Bi", "4g", 0.2837, 0.9062, 0], ["Cu", "4g", 0.2172, 0.2572, 0], ["S", "4g", 0.095, 0.3615, 0], ["S", "4g", 0.1251, 0.1503, 0], ["S", "4g", 0.2031, 0.7711, 0], ["S", "4g", 0.3313, 0.4664, 0], ["S", "4g", 0.3805, 0.0567, 0]], "relaxed_in": "r²SCAN+rVV10", "starting_structure": "a measured one from the Crystallography Open Database"}, "ground_state": {"method": "r²SCAN+rVV10", "program": "dft", "energy_above_hull_meV_per_atom": 1, "band_gap_eV": 0.78, "band_gap_with_spin_orbit_eV": 0.36, "magnetic_order": "none"}, "notes_on_the_results": {"notes": ["With 2% less and more volume (steps of 0.02 in ln V), and the shape and atoms relaxed, the pressure changes by +0.80 and −0.70 GPa, which is a bulk modulus of 37.5 GPa. Each 1% of volume changes a by 0.35%, b by 0.44% and c by 0.20%.", "The r²SCAN+rVV10 gap changes by +35 meV when squeezed and by −30 meV when stretched, so dE/d ln V is −1.63 eV and dE/dP is 43.6 meV per GPa.", "The gap stays direct, so the least direct gap has nearly the same slope.", "Spin–orbit coupling more than halves the gap in r²SCAN+rVV10, so these values, which leave it out, may be far off."]}, "run_times": {"this_property": ["r²SCAN+rVV10 relaxation in a fixed cell, 6 runs (40 atoms, 60 k-points): from 55 s (3 steps) to 2.9 min (7 steps) on 16 vCPUs (Intel Xeon), summing to 13 min.", "r²SCAN+rVV10 single point with band energies, 3 runs (40 atoms): from 15 s to 37 s (both of those: 24 k-points, bands at 19 k-points) on 16 vCPUs, summing to 72 s.", "Together these used 3.7 vCPU-hours."]}}